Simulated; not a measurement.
{"formula": "Pr3Ga3Ge2O10S3", "space_group": "P-62c", "property": "an insulator's quasiparticle gap, as photoemission measures it", "method": {"name": "G₀W₀, starting from the crystal as relaxed in r²SCAN", "program": "dft", "settings": {"start": "PBE"}, "as_run": ["G₀W₀ from PBE, by the DFT code, on the structure that r²SCAN relaxed in the DFT code, with the screening's full dependence on frequency and without spin–orbit coupling or phonons."], "by_quantity": ["band gap: G₀W₀ from PBE"], "in_general": "One step of many-body perturbation theory corrects a starting functional's band edges for screened exchange and correlation. Excitons, phonons and spin–orbit coupling, which usually lower absorption edges, are left out. Started from r²SCAN it averaged 0.1 eV above 24 simple solids' measured gaps, and started from HSE06 0.3, scattering by 0.2. From r²SCAN, shallow filled d levels left gaps too narrow, by 1.4 eV in CuCl and 0.5 in ZnO, probably partly because our basis is incomplete. The DFT code calculates the quasiparticle levels. Our own scripts extrapolate them in plane waves and k-points, interpolate the corrections onto the crystal's denser bands, and for heavy atoms may estimate spin–orbit coupling from its effect in r²SCAN.", "caveats": ["One step of GW depends on its start. From PBE it usually leaves gaps too narrow, most with shallow filled d levels, or where it more than doubles PBE's gap.", "The starting structure is from Yan et al., Dalton Transactions, 2025, doi:10.1039/d5dt01100k, with one misprinted coordinate corrected.", "Our PAW files hold the 4f electrons of Pr in the core, as those of a trivalent ion, so its 4f moments and levels are left out unless a method treats that shell by name."]}, "notes": ["G₀W₀ from PBE, by the DFT code, on the structure that r²SCAN relaxed in the DFT code, with the screening's full dependence on frequency and without spin–orbit coupling or phonons.", "The 4f electrons of Pr are held in the core, so this is the gap between the other bands, and any 4f level inside it is missed. There is no harder PAW file with that core, so every run has the usual one for Pr."], "values": {"band_gap_by_G₀W₀_from_PBE_in_eV": 4.96, "least_direct_gap_by_G₀W₀_from_PBE_in_eV": null, "excess_of_the_least_direct_gap_over_the_band_gap_by_G₀W₀_from_PBE_in_eV": null}, "structure": {"cell": {"a": 10.102, "c": 7.416}, "sites": [["Pr", "6h", 0.0299, 0.3851, 0.25], ["Ga", "6g", 0.8103, 0, 0], ["Ge", "4f", "1/3", "2/3", 0.008], ["O", "2c", "1/3", "2/3", 0.25], ["O", "6g", 0.177, 0, 0], ["O", "12i", 0.1599, 0.5043, 0.536], ["S", "6h", 0.0183, 0.6925, 0.25]], "relaxed_in": "r²SCAN", "starting_structure": "a measured one, from a paper's table"}, "notes_on_the_results": {"notes": ["Band gap by G₀W₀: 4.96 eV. Whether it is direct is left open, since the calculated cell is nearly 2 copies of a smaller one, whose bands it folds together.", "In PBE, G₀W₀'s two edge states lie 3.18 eV apart. With bare exact exchange in place of PBE's exchange and correlation they would lie 11.7 eV apart, so screening takes back 6.8 eV. The quasiparticles' weights Z are 0.77 at the top and 0.81 at the bottom.", "Convergence: 12 k-points, with the screening and the empty bands cut off at 100 eV, give an unconverged 4.78 eV. Extrapolating the mesh, from 6 and 12 points, changes that by 0.00 eV. Extrapolating the basis, by runs with harder PAW files and cutoffs of up to 260 eV on a coarser mesh, and by a remainder that is fitted to higher cutoffs in small cells, changes it by +0.18 eV. The numerical error is about ±0.06 eV, mostly from the basis."], "on_the_method": {"caveats": ["The numerical error is about ±0.06 eV, mostly from the basis."], "uncertainty_of_the_calculation": {"band gap": "0.06 eV"}}}, "run_times": {"this_calculation": ["G₀W₀@PBE quasiparticle energies with their ground state, 4 runs (42 atoms): from 11 min (2 k-points, 1,803 bands, 105 eV screening cutoff) to 57 min (2 k-points, 3,356 bands, 165 eV screening cutoff) on 16 vCPUs, summing to 2.2 h.", "G₀W₀@PBE quasiparticle energies with their ground state (42 atoms, 2 k-points, 1,666 bands, 100 eV screening cutoff): 11 min on 4 vCPUs (AMD EPYC).", "G₀W₀@PBE quasiparticle energies with their ground state (42 atoms, 2 k-points, 6,441 bands, 260 eV screening cutoff): 52 min on 60 vCPUs (AMD EPYC).", "r²SCAN single point with band energies (42 atoms, 3×3×3 k-mesh, bands at 4 k-points): 14 s on 16 vCPUs (Intel Xeon).", "Together these used 88 vCPU-hours."]}}